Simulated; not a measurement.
{"formula": "Fe2CoPt6", "space_group": "Fmmm", "property": "magnetocrystalline anisotropy and orbital moments", "method": {"name": "r²SCAN with spin–orbit coupling, in the projected form, by second variation, summed by tetrahedra", "program": "dft", "known_error": "On 20 ferromagnetic metals in our tests, given their measured structures and orders, it had the measured easy direction for 16 and the anisotropy constant within a factor of two for 10, but another order can reverse its sign. r²SCAN has no unique form for spins that can tilt. On 60 random magnets with small cells, in the DFT code but with smearing, older PAW data and coarser k-meshes, the spin–orbit part in its multicollinear form, which we trust less, differed from the projected form's by a median of 21%, and had the other sign for 6. In the projected form, second variation came within 10% of self-consistent runs for 56 of the 58 of those that had both."}, "notes": ["The anisotropy is for 0 K, and includes the dipolar energy. We haven't tested the orbital moments against measurements.", "An element's sites are numbered as they come in the structure.", "The remaining notes are on the crystal's structure and ground state.", "r²SCAN can give a metal moments that are too large, or that the real one lacks, and can choose the wrong order."], "caution": "Some of these results are doubtful; see the notes after them.", "structure": {"cell": {"a": 3.885, "b": 11.332, "c": 11.687}, "sites": [["Fe", "8i", 0, 0, 0.3411], ["Co", "4a", 0, 0, 0], ["Pt", "8h", 0, 0.3407, 0], ["Pt", "16m", 0, 0.1554, 0.1674]], "relaxed_in": "r²SCAN", "starting_structure": "a calculated one from the Alexandria database"}, "values": {"anisotropy_constant_MJ_per_m3": 0.066, "anisotropy_energy_meV_per_magnetic_atom": 0.018, "hard_axis": "b", "direction_is_clear_of_the_k_point_error": false, "spin_magnetisation_T": 0.99, "orbital_moments_μB": {"spins along c": {"Fe": 0.057, "Co": 0.024, "Pt1": 0.078, "Pt2": 0.079}, "spins along a": {"Fe": 0.057, "Co": 0.027, "Pt1": 0.077, "Pt2": 0.079}}}, "ground_state": {"method": "r²SCAN", "program": "dft", "energy_above_hull_meV_per_atom": 0, "magnetic_order": "ferromagnetic"}, "notes_on_the_results": {"notes": ["Spin–orbit coupling is added to the collinear state by second variation. In r²SCAN the spin moments within atomic spheres are Fe 3.43, Co 2.19, Pt1 0.37, Pt2 0.37 μB. The magnetic atoms are taken to be those of Fe and Co.", "The easiest direction comes out as c. Spins along a cost 0.018 meV per magnetic atom more, and along b, the hardest, 1.084. The barrier between the first two is K = 0.07 MJ/m³, to within about 0.13 from the k-points and how they are summed. K is too near its error, so which direction is easier isn't settled.", "In meV per magnetic atom, the energy along a less that along c is made of +0.0278 from spin–orbit coupling in second variation with smearing, −0.0104 from removing the smearing and +0.0004 from the dipolar fields between the atoms (without a sample's shape). Half the change in each element's spin–orbit energy is Fe −0.0009, Co −0.0497, Pt +0.0541. That splits what two elements cause together equally between them, and would add up to the first part if second order were exact. Here the shares add up to +0.0035, which is far from it, so they are at best a rough guide to which element causes the anisotropy.", "Orbital moments are means over a site's atoms, projected on orthogonalised (Löwdin) atomic orbitals, in second variation, and positive where parallel to the atom's spin.", "The anisotropy field 2|K|/M would be 0.169 T and the hardness 0.29, but no field, magnetic hardness or energy product is given as a value, since K's sign isn't settled.", "The elements' parts nearly cancel, so second variation may be far off a self-consistent result.", "The dipolar part is summed over the spin density of the run without spin–orbit coupling. It leaves out each atom's field on itself, taking an atom to be all the points that lie nearest to it. With touching spheres as the atoms, it would be +0.0003 meV per magnetic atom, in place of +0.0004.", "In its projected form, r²SCAN sees the spin density only along the direction that is being tested, so a tilt of the spins away from that direction has no exchange field.", "The finest k-mesh has 10,125 points. The directions' energies are summed on it by tetrahedra, which have no smearing but converge more slowly with the k-mesh. The density, the spin and orbital moments and the elements' shares have a Gaussian smearing of 0.1 eV. The PAW data and the cutoff, of 627 eV, are the defaults of the DFT code."]}, "run_times": {"this_property": ["r²SCAN single point (9 atoms, 375 k-points, spin-polarised): 86 s on 4 vCPUs (Intel Xeon).", "NumPy and SciPy, dipolar sum over the spin density: 12 s on 4 vCPUs (Intel Xeon).", "r²SCAN single point with force-theorem magnetic anisotropy, continued from the converged state, 2 runs (9 atoms, 375 k-points, spin-polarised): 15 min (3,000-point k-mesh for the non-self-consistent bands) and 33 min (10,125-point k-mesh for the non-self-consistent bands) on 4 vCPUs (Intel Xeon).", "Together these used 3.3 vCPU-hours."]}}